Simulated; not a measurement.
{"material": "amorphous SiO₂/largely crystalline HfO₂ with an oxide layer of 75% Na and 25% Sn", "family": "dipole layers between amorphous silica and largely crystalline hafnia", "design": {"dopant": "Sn", "codopant": "Na", "share": 75}, "added_cations_1e14_per_cm2": {"Na": 5.44, "Sn": 1.81}, "method": "Learned potentials made this structure. NEP89 quenched the two films, and PET-MAD relaxed them, and then, with every mass set to 25 u, melted the middle of the stack at 5000 K, held it at 3200 K for 4.5 ps, cooled it to 1400 K in 9 ps and then to 100 K, and relaxed it. r²SCAN at 500 eV (PAW, Γ point, dipole correction) then relaxed it for up to 12 steps, towards 0.12 eV/Å. Atoms tagged 0 stayed where the potentials put them, and those tagged 2 moved as one body. The undoped stacks' and crystalline oxides' values were calculated beforehand in the DFT code, with the same PAW files. A threshold shift is the vacuum step of a blank, which is the same stack with a layer of HfO₂, less this stack's.", "check_against_measurements": "This method missed its check: for six elements, differences between mean shifts were 0.32 V off, where 0.25 was allowed and predicting no change gives 0.44. That supports a large change's direction, and not its size. The other quantities are unchecked. No measured shift was compared for Na. No measured shift was compared for Sn.", "limits": "There is no silicon channel, gate metal or fixed charge, and the layer was put at the interface by hand. The potentials have no explicit long-range electrostatics. PET-MAD's energies favour large dipoles more than r²SCAN's do, so it probably exaggerates differences between layers. The slab's free faces can set its gap. The melt's height is fixed by an assumed volume for each oxide, which the added thickness mostly repeats.", "note": "This is one small glass. Its step scatters from glass to glass by 0.6 to 1.2 V, depending on the layer, so only the mean of many is a prediction. A state's shares are as the DFT code divides it among the atoms, and another division would give other shares.", "zero_of_the_shifts": "The blank only adds HfO₂ to HfO₂, which should shift nothing, yet its vacuum step lies 0.26 ± 0.05 V from that of the stack with no layer, for an unknown cause. So the zero of these shifts is unsure by about that much, and those from the blank were mostly more negative than the measured ones.", "threshold_shift_of_all_cells_V": {"mean": -1.238, "standard_error": 0.077, "cells": 121, "mean_from_the_stack_with_no_layer": -0.966}, "r2SCAN": {"vacuum_step_hafnia_less_silica_eV": -1.165, "slab_gap_eV": 2.57, "highest_filled_state_shares": {"O": 0.93, "Si": 0.06, "Hf": 0.0, "Na": 0.01, "Sn": 0.0}, "lowest_empty_state_shares": {"O": 0.58, "Si": 0.03, "Hf": 0.12, "Na": 0.05, "Sn": 0.23}, "threshold_shift_V": 0.417, "largest_force_left_eV_per_angstrom": 0.045, "dopants": {"Na": {"effective_coordination_number": 3.79, "oxygen_bond_angstrom": 2.377, "share_of_its_oxygens_on_Si": 0.41, "share_of_its_oxygens_on_Hf": 0.64}, "Sn": {"effective_coordination_number": 4.83, "oxygen_bond_angstrom": 2.011, "share_of_its_oxygens_on_Si": 0.44, "share_of_its_oxygens_on_Hf": 0.56}}, "Si_O_Si_bridges": 44, "oxygens_on_one_Si": 8, "O_O_bonds": 0}, "structure_from_the_learned_potentials": {"cell_angstrom": [10.5, 10.5, 28.0], "elements": "O Si Si O Si Si O O O O O O O O Si Si O Si O O Si O Si O O O O O O O O O Si Si Si Si O Si O O O O O O O O O Si Si Si O O Si O Si Si Si O O Si O Si O O O O O O O O Si O O O O Hf O Hf Hf O O Hf O O Hf O O O O O O O O O Hf O O O O Hf Hf O Hf Hf Hf O O Hf O Hf O O Hf Hf Hf O Hf O Hf Hf O Hf O O O O O O O O O O O O Hf O O Hf O O Hf Hf O O O O Na Na Sn Na Sn Na O O O O Na O Na", "tags": "001111010100100111101010100001111000001110011111100001000101111000001001212112212111211222221112121212211222212222211212111111122121111222211212111111111111111", "positions_angstrom": [[3.792, 8.636, 7.489], [7.759, 6.128, 5.756], [9.646, 1.098, 9.197], [6.305, 9.805, 11.976], [10.463, 8.788, 8.743], [1.452, 10.467, 10.63], [2.529, 9.743, 5.56], [4.103, 5.192, 9.666], [0.84, 8.974, 7.363], [9.742, 7.324, 8.872], [9.82, 1.981, 7.891], [0.315, 0.647, 5.871], [0.968, 9.012, 10.027], [5.934, 2.507, 5.465], [5.158, 8.145, 8.23], [5.963, 0.885, 11.92], [8.154, 3.776, 11.674], [3.094, 1.521, 8.848], [4.607, 1.15, 12.8], [5.305, 6.587, 7.848], [0.806, 1.244, 13.164], [7.894, 6.068, 7.367], [4.07, 4.842, 11.269], [7.062, 10.428, 5.419], [6.604, 3.319, 9.305], [6.581, 5.103, 5.307], [7.075, 1.338, 7.617], [5.059, 8.904, 5.182], [7.426, 7.683, 5.347], [7.118, 7.464, 11.449], [5.162, 8.467, 9.827], [5.966, 1.148, 10.334], [8.01, 3.499, 10.082], [0.003, 4.905, 5.894], [1.467, 10.311, 6.644], [2.9, 5.617, 5.689], [6.392, 8.9, 7.487], [5.436, 4.038, 5.773], [4.026, 3.23, 11.57], [2.776, 5.52, 11.849], [8.584, 1.96, 10.041], [0.161, 3.307, 5.741], [8.515, 2.015, 5.568], [5.6, 5.086, 11.784], [1.087, 10.394, 12.247], [0.454, 1.13, 10.121], [2.672, 2.978, 9.138], [8.376, 2.702, 12.87], [6.043, 1.814, 8.838], [7.073, 1.446, 5.999], [10.377, 5.223, 7.493], [4.625, 1.343, 8.197], [3.629, 8.592, 5.853], [8.841, 4.778, 9.489], [6.535, 8.962, 5.848], [9.963, 1.967, 6.271], [4.356, 5.309, 8.112], [2.009, 2.239, 12.821], [9.2, 5.596, 5.173], [3.624, 2.475, 12.913], [2.923, 0.423, 10.16], [5.789, 8.385, 11.332], [9.36, 10.014, 8.862], [1.372, 5.433, 5.221], [4.016, 4.548, 5.102], [2.956, 5.472, 7.314], [5.168, 4.098, 7.388], [2.117, 0.875, 7.718], [9.861, 1.984, 12.902], [3.246, 7.139, 5.281], [9.157, 5.873, 8.346], [7.214, 1.581, 12.727], [4.295, 7.386, 22.898], [0.928, 3.465, 19.173], [0.798, 10.2, 22.854], [6.036, 8.536, 18.328], [7.888, 6.91, 14.039], [0.797, 3.58, 21.364], [4.298, 8.832, 21.376], [2.818, 1.114, 18.033], [6.05, 4.995, 20.882], [2.536, 4.88, 18.734], [5.804, 6.607, 18.401], [8.236, 0.627, 17.853], [4.297, 3.579, 21.366], [9.762, 8.521, 17.277], [4.302, 3.935, 19.264], [6.049, 10.245, 20.892], [0.796, 4.945, 22.838], [7.795, 10.199, 22.853], [7.799, 4.946, 22.839], [2.548, 4.994, 20.883], [7.657, 5.025, 16.991], [0.264, 7.963, 14.947], [2.532, 9.771, 18.587], [7.795, 2.142, 22.894], [8.296, 3.66, 14.187], [7.795, 7.386, 22.897], [10.059, 3.263, 16.876], [6.046, 6.242, 22.469], [3.692, 4.77, 15.627], [4.295, 2.14, 22.897], [0.797, 8.833, 21.379], [9.495, 4.713, 18.012], [6.1, 4.749, 18.622], [2.548, 2.465, 21.081], [9.547, 7.719, 21.087], [7.797, 8.833, 21.377], [9.546, 10.245, 20.897], [8.693, 7.552, 15.702], [6.046, 7.718, 21.086], [2.546, 10.246, 20.894], [9.546, 6.24, 22.469], [9.545, 0.998, 22.478], [2.547, 6.241, 22.469], [0.324, 0.437, 17.542], [0.281, 9.771, 15.812], [0.797, 2.142, 22.893], [9.491, 9.824, 18.767], [6.046, 0.994, 22.475], [5.581, 5.326, 14.691], [7.264, 0.128, 16.269], [0.775, 5.897, 18.324], [3.191, 6.116, 17.31], [0.826, 9.057, 19.337], [8.812, 9.751, 15.099], [7.856, 3.855, 19.196], [9.546, 2.466, 21.083], [4.301, 10.198, 22.85], [7.053, 8.406, 16.537], [4.298, 4.945, 22.839], [9.869, 5.978, 16.319], [2.109, 5.83, 15.009], [1.995, 8.844, 16.798], [1.292, 6.88, 16.534], [9.548, 4.994, 20.881], [6.045, 2.466, 21.082], [7.796, 3.581, 21.364], [2.548, 7.72, 21.086], [5.261, 3.931, 16.87], [1.179, 2.276, 17.609], [2.547, 0.996, 22.476], [7.766, 8.854, 19.279], [0.797, 7.386, 22.898], [2.488, 3.652, 16.948], [4.195, 8.871, 19.2], [2.508, 7.258, 13.026], [4.404, 1.709, 16.463], [6.837, 3.881, 15.55], [10.481, 4.389, 14.704], [6.278, 6.378, 13.031], [6.337, 1.239, 19.142], [6.668, 1.893, 15.633], [4.823, 7.756, 12.518], [0.902, 0.825, 14.725], [3.811, 3.161, 14.387], [1.62, 4.744, 9.626], [5.603, 10.332, 17.355], [8.478, 8.929, 12.659]]}, "structure_after_r2SCAN": {"cell_angstrom": [10.5, 10.5, 28.0], "elements": "O Si Si O Si Si O O O O O O O O Si Si O Si O O Si O Si O O O O O O O O O Si Si Si Si O Si O O O O O O O O O Si Si Si O O Si O Si Si Si O O Si O Si O O O O O O O O Si O O O O Hf O Hf Hf O O Hf O O Hf O O O O O O O O O Hf O O O O Hf Hf O Hf Hf Hf O O Hf O Hf O O Hf Hf Hf O Hf O Hf Hf O Hf O O O O O O O O O O O O Hf O O Hf O O Hf Hf O O O O Na Na Sn Na Sn Na O O O O Na O Na", "tags": "001111010100100111101010100001111000001110011111100001000101111000001001212112212111211222221112121212211222212222211212111111122121111222211212111111111111111", "positions_angstrom": [[3.792, 8.636, 7.489], [7.759, 6.128, 5.756], [9.676, 1.069, 9.185], [6.533, 9.586, 11.919], [10.463, 8.766, 8.725], [1.499, 10.373, 10.596], [2.529, 9.743, 5.56], [4.103, 5.161, 9.662], [0.84, 8.974, 7.363], [9.737, 7.315, 8.878], [9.82, 1.981, 7.891], [0.315, 0.647, 5.871], [0.986, 8.934, 9.996], [5.934, 2.507, 5.465], [5.158, 8.145, 8.23], [6.152, 0.655, 11.819], [8.292, 3.704, 11.671], [3.099, 1.5, 8.852], [4.769, 0.878, 12.66], [5.305, 6.587, 7.848], [0.972, 1.085, 13.137], [7.894, 6.068, 7.367], [4.18, 4.603, 11.203], [7.062, 10.428, 5.419], [6.584, 3.233, 9.383], [6.581, 5.103, 5.307], [7.075, 1.338, 7.617], [5.059, 8.904, 5.182], [7.426, 7.683, 5.347], [7.207, 7.228, 11.24], [5.176, 8.414, 9.833], [6.107, 0.9, 10.235], [8.027, 3.465, 10.081], [0.003, 4.905, 5.894], [1.467, 10.311, 6.644], [2.9, 5.617, 5.689], [6.392, 8.9, 7.487], [5.436, 4.038, 5.773], [4.214, 2.971, 11.411], [2.92, 5.207, 11.928], [8.634, 1.937, 10.033], [0.161, 3.307, 5.741], [8.515, 2.015, 5.568], [5.731, 4.848, 11.651], [1.188, 10.236, 12.216], [0.475, 1.028, 10.123], [2.657, 2.941, 9.182], [8.548, 2.528, 12.772], [6.057, 1.744, 8.844], [7.073, 1.446, 5.999], [10.377, 5.223, 7.493], [4.625, 1.343, 8.197], [3.629, 8.592, 5.853], [8.809, 4.762, 9.467], [6.535, 8.962, 5.848], [9.963, 1.967, 6.271], [4.356, 5.309, 8.112], [2.196, 2.039, 12.752], [9.2, 5.596, 5.173], [3.819, 2.225, 12.767], [2.955, 0.355, 10.122], [5.917, 8.202, 11.271], [9.364, 9.99, 8.848], [1.372, 5.433, 5.221], [4.016, 4.548, 5.102], [2.956, 5.472, 7.314], [5.168, 4.098, 7.388], [2.117, 0.875, 7.718], [10.05, 1.848, 12.837], [3.246, 7.139, 5.281], [9.157, 5.873, 8.346], [7.389, 1.413, 12.581], [4.542, 6.931, 22.675], [1.192, 2.976, 18.94], [1.045, 9.745, 22.63], [6.29, 8.127, 18.094], [8.138, 6.633, 13.764], [1.044, 3.125, 21.14], [4.545, 8.377, 21.153], [3.039, 0.724, 17.793], [6.296, 4.54, 20.658], [2.749, 4.43, 18.521], [6.039, 6.202, 18.184], [8.46, 0.194, 17.66], [4.544, 3.124, 21.142], [10.078, 8.121, 17.04], [4.528, 3.507, 19.051], [6.296, 9.79, 20.668], [1.044, 4.49, 22.615], [8.042, 9.744, 22.629], [8.046, 4.492, 22.615], [2.794, 4.539, 20.659], [7.85, 4.602, 16.841], [0.524, 7.631, 14.72], [2.79, 9.394, 18.392], [8.042, 1.687, 22.671], [8.48, 3.41, 14.126], [8.042, 6.931, 22.673], [10.284, 2.908, 16.634], [6.293, 5.787, 22.245], [3.889, 4.494, 15.457], [4.542, 1.685, 22.673], [1.044, 8.378, 21.155], [9.688, 4.304, 17.8], [6.328, 4.344, 18.441], [2.795, 2.01, 20.858], [9.794, 7.264, 20.863], [8.044, 8.378, 21.154], [9.793, 9.79, 20.673], [8.96, 7.234, 15.439], [6.293, 7.264, 20.862], [2.793, 9.791, 20.67], [9.793, 5.785, 22.245], [9.792, 0.543, 22.254], [2.794, 5.786, 22.245], [0.535, 0.047, 17.373], [0.555, 9.426, 15.621], [1.044, 1.687, 22.669], [9.737, 9.392, 18.557], [6.293, 0.539, 22.252], [5.789, 5.09, 14.547], [7.491, -0.227, 16.061], [0.967, 5.45, 18.14], [3.375, 5.759, 17.168], [1.083, 8.624, 19.11], [9.086, 9.425, 14.917], [8.084, 3.402, 18.995], [9.793, 2.012, 20.859], [4.548, 9.743, 22.627], [7.324, 8.033, 16.314], [4.545, 4.49, 22.615], [10.041, 5.642, 16.128], [2.259, 5.49, 14.888], [2.257, 8.492, 16.585], [1.464, 6.541, 16.418], [9.795, 4.539, 20.657], [6.292, 2.011, 20.858], [8.043, 3.126, 21.14], [2.794, 7.265, 20.863], [5.426, 3.6, 16.682], [1.397, 1.878, 17.308], [2.794, 0.541, 22.252], [8.028, 8.385, 19.049], [1.044, 6.931, 22.674], [2.717, 3.275, 16.702], [4.445, 8.464, 18.978], [2.647, 7.011, 13.045], [4.619, 1.354, 16.263], [6.973, 3.554, 15.383], [10.724, 4.104, 14.514], [6.465, 6.12, 12.873], [6.543, 0.82, 18.909], [6.879, 1.556, 15.48], [5.01, 7.546, 12.483], [1.1, 0.661, 14.7], [4.1, 2.894, 14.217], [1.661, 4.727, 9.674], [5.833, 9.93, 17.13], [8.735, 8.583, 12.396]]}, "run_times": ["melt and quench of 2 cells with the learned potential PET-MAD, 64 runs (159 atoms): 3,221 to 5,228 s each on 4 vCPUs (AMD EPYC, Intel Xeon).", "r²SCAN relaxation, 124 runs (159 atoms): 97 to 925 s each on 16 vCPUs (AMD EPYC, Intel Xeon).", "HSE06 single point, 4 runs (159 atoms): 355 to 766 s each on 16 vCPUs (AMD EPYC, Intel Xeon)."]}